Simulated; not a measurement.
{"formula": "LiBa4Ga5Se12", "space_group": "P-42_1c", "property": "the band gap in LAK, TASK, mTASK or HLE17, semilocal stand-ins for a hybrid", "method": {"name": "a meta-GGA made for gaps, starting from the crystal as relaxed in r²SCAN+rVV10", "program": "VASP 6.6.1", "settings": {"functional": "LAK"}, "run_in": "LAK", "in_general": "Each meta-GGA is self-consistent on the ground state's structure and magnetic order, without spin–orbit coupling. Against measured gaps, our mean signed errors for s–p semiconductors and for insulators over 4.5 eV were: TASK +0.1 and −0.5 eV, mTASK +0.4 and +0.5, LAK −0.2 and −2.4, HLE17 −0.3 and −1.7, and r²SCAN −0.6 and −2.5. All were low for oxides with empty d shells, and TASK averaged −0.7 in oxides and fluorides. VASP gives the levels, and our own scripts find the band edges. Any check in GPAW calls Libxc through a wrapper of our own for LAK and HLE17, and makes some of its PAW files afresh."}, "values": {"band_gap_in_LAK_in_eV": 2.82, "excess_of_the_least_direct_gap_over_the_band_gap_in_LAK_in_eV": 0}, "structure": {"cell": {"a": 13.612, "c": 6.525}, "sites": [["Li", "2a", 0, 0, 0], ["Ba", "8e", 0.0209, 0.3062, 0.0498], ["Ga", "2b", 0, 0, 0.5], ["Ga", "8e", 0.1431, 0.7557, 0.5527], ["Se", "8e", 0.0136, 0.6418, 0.5485], ["Se", "8e", 0.095, 0.9032, 0.7355], ["Se", "8e", 0.197, 0.7938, 0.2099]], "relaxed_in": "r²SCAN+rVV10", "starting_structure": "a measured one from the Crystallography Open Database"}, "notes_on_the_results": {"notes": ["Band gap in LAK, by VASP, on the structure that r²SCAN+rVV10 gave: 2.82 eV, direct, at Γ.", "Band gap in r²SCAN+rVV10 itself, by our DFT code in the ground state: 2.43 eV, direct, at Γ."]}, "run_times": {"this_calculation": ["VASP, LAK ground state and band-edge search (44 atoms, 8 k-points): 1.9 h on 16 vCPUs (AMD EPYC)."]}}